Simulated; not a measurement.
{"formula": "HfNbNi14", "space_group": "P4/mmm", "property": "electric field gradients and quadrupole couplings", "method": {"name": "r²SCAN", "program": "our DFT code", "known_error": "In our tests on 74 crystals, none a known magnet or with a U, 83 quadrupole couplings lay typically 10% from the measured ones, but small ones can be far off, and in four salts with nearly degenerate d orbitals Fe's Mössbauer splittings were mostly 1.6 to 3 times too large."}, "notes": ["The gradients are for atoms at rest. Vzz is the tensor's principal value of largest size. A coupling is the size of eQVzz/h, for the isotope's tabulated quadrupole moment Q (Stone, IAEA, INDC(NDS)-0833, 2021). A site's number counts its element's sites in the structure's order.", "Spin–orbit coupling is left out, which can move the gradients at and beside Hf. In our tests it moved some heavy elements' by next to nothing, and Bi's in Bi₂Se₃ by over half.", "The remaining notes are on the crystal's structure and ground state.", "r²SCAN can give a metal moments that are too large, or that the real one lacks, and can choose the wrong order."], "caution": "Some of these results are doubtful; see the notes after them.", "structure": {"cell": {"a": 5.087, "c": 7.09}, "sites": [["Hf", "1a", 0, 0, 0], ["Nb", "1c", 0.5, 0.5, 0], ["Ni", "1b", 0, 0, 0.5], ["Ni", "1d", 0.5, 0.5, 0.5], ["Ni", "2e", 0, 0.5, 0.5], ["Ni", "2f", 0, 0.5, 0], ["Ni", "8r", 0.2525, 0.2525, 0.2628]], "relaxed_in": "r²SCAN", "starting_structure": "a calculated one from the Alexandria database"}, "values": {"sites": {"Hf": {"Vzz_1e21_V_per_m2": 1.21, "asymmetry": 0.26, "isotope": "177Hf", "quadrupole_coupling_size_MHz": 98.3, "highest_NQR_line_MHz": 20.9}, "Nb": {"Vzz_1e21_V_per_m2": 0.44, "asymmetry": 0.68, "Vzz_axis": "at right angles to c (towards a neighbouring Ni)", "isotope": "93Nb", "quadrupole_coupling_size_MHz": 3.38, "highest_NQR_line_MHz": 0.542}, "Ni1": {"Vzz_1e21_V_per_m2": -2.31, "asymmetry": 0.24, "isotope": "61Ni", "quadrupole_coupling_size_MHz": 9.05, "highest_NQR_line_MHz": 4.57}, "Ni2": {"Vzz_1e21_V_per_m2": 1.93, "asymmetry": 0.51, "isotope": "61Ni", "quadrupole_coupling_size_MHz": 7.57, "highest_NQR_line_MHz": 3.94}, "Ni3": {"Vzz_1e21_V_per_m2": 2.81, "asymmetry": 0.23, "isotope": "61Ni", "quadrupole_coupling_size_MHz": 11.0, "highest_NQR_line_MHz": 5.56}, "Ni4": {"Vzz_1e21_V_per_m2": -5.03, "asymmetry": 0.07, "isotope": "61Ni", "quadrupole_coupling_size_MHz": 19.7, "highest_NQR_line_MHz": 9.87}, "Ni5": {"Vzz_1e21_V_per_m2": 0.72, "asymmetry": 0.71, "isotope": "61Ni", "quadrupole_coupling_size_MHz": 2.83, "highest_NQR_line_MHz": 1.53}}}, "ground_state": {"method": "r²SCAN", "program": "our DFT code", "energy_above_hull_meV_per_atom": 50, "magnetic_order": "ferromagnetic"}, "notes_on_the_results": {"notes": ["At Nb, a coarser mesh of k-points changes the gradient by 7%.", "By Löwdin's projections, Nb's d orbitals hold 4.46 electrons, and dxy + dx²−y² − (dxz + dyz)/2 − dz² is +0.01, with z along the axis of Vzz. These counts move charge from anions to cations, so they compare only between sites with like neighbours, and to about 0.03 electron. A positive imbalance makes Vzz more positive, but uneven p orbitals, which aren't counted, often outweigh it.", "The gradient at Ni1, Ni2, Ni3, Ni4 and Ni5 is less sure than the known error says. In our repeats of gradients over 0.3 × 10²¹ V/m² that passed our other checks, our DFT code's and VASP's sizes differed by over a quarter at 17 of 48 sites of Ni and 12 of 44 of Ir, against 4% of all others.", "At Hf, Ni1, Ni2, Ni3, Ni4 and Ni5, a coarser mesh of k-points may change the gradient by up to a quarter, or by 0.04 × 10²¹ V/m² where it is small.", "The gradients are those of the magnetic state, whose order, uneven filling of the orbitals or slight distortion can give a site a gradient or an asymmetry that the structure's symmetry forbids. Where it makes a site's atoms differ, the largest is given. Vzz runs from +1.09 to +2.81 at Ni3 and from −5.03 to −4.39 at Ni4. An NQR line leaves out the hyperfine field of that order, which would split it.", "The remaining notes are on the crystal's structure and ground state.", "A distortion to a lower symmetry shifts atoms by up to 0.01 Å, which is averaged out in the structure that is given."]}, "run_times": {"this_property": ["Our DFT code, r²SCAN single point with electric field gradients, 2 runs (16 atoms, spin-polarised): 51 s (480 k-points) and 4.1 min (972 k-points) on 16 vCPUs.", "Our DFT code, r²SCAN single point (16 atoms, 1,176 k-points, spin-polarised): 2.0 min on 16 vCPUs (AMD EPYC).", "Together these used 1.9 vCPU-hours."]}}